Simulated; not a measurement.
{"material": "amorphous Sn₄₅Al₂₈In₂₇ oxide", "family": "amorphous oxide semiconductors", "design": {"base": "Sn", "second": "Al", "second_percent": 28, "third": "In", "third_percent": 27, "fourth": null, "fourth_percent": 0}, "nominal_atomic_percent": {"Al": 10.28, "In": 9.91, "O": 63.3, "Sn": 16.51}, "method": "One cell of this glass, which learned potentials quenched from the melt and DFT then relaxed. One cell's values scatter about the glass's. Springs kept the hot anions from pairing. So fast a quench leaves more disorder than a real glass has, and the composition may really crystallise or unmix. VASP then calculated the cells in r²SCAN+rVV10 at one k-point, without spin. A cell counts as relaxed if no force is over 0.15 eV/Å. A learned potential proposes how the ions follow a strain or a field, and directions in which it slides are pinned. That can leave one cell's modulus a fifth too high. The moduli are Voigt's averages, an upper bound. Neighbours are counted within 1.32 times the cation's usual distance to its three nearest anions, and their means are over the cations. The mean bond length averages each kind of bond's median. The formation energy is from the elements' crystals and molecules, whose runs had their own cutoff and k-meshes, with no correction. The electrons' responses are plain r²SCAN's. The spectrum is of independent electrons on a finer mesh, with the empty bands raised by HSE06's shift. Tauc's line is fitted where α is 30,000 to 200,000 per cm, and no gap is given where it ends well below the cells' lowest transitions. The index is at 633 nm, from ε∞ in a finite field, with that spectrum's dispersion.", "check_against_measurements": {"summary": "Against measurements on dense films and bulk glasses of oxides and oxynitrides, this method's mean error, and its root-mean-square error in a change, were: density 1% low and 5% (45 cases); Young's modulus 18% low and 21% (29 cases); index 1% high and 3% (34 cases); dielectric constant κ 3% low and 37% (76 cases); Tauc gap 13% low and 23% (31 cases, and 1 with no value). Over amorphous materials of all sorts, they were 1% high and 2% for 50 bond lengths, and 1% high and 13% for 53 coordination numbers. No formation energy or thermal conductivity was compared.", "properties": {"density": {"bar": "met", "least_change_taken_as_resolved": "12%"}, "Young's modulus": {"bar": "missed, with an error in a change of 21% (23% among films), against a bar of 11% and 64% for predicting no change", "least_change_taken_as_resolved": "26%"}, "refractive index": {"bar": "missed, with an error in a change of 4.1% among films, against a bar of 3.5% and 19% for predicting no change", "least_change_taken_as_resolved": "7%"}, "dielectric constant κ": {"bar": "missed, with an error in a change of 37% (45% among films), against a bar of 15% and 90% for predicting no change", "least_change_taken_as_resolved": "57%"}, "mean bond length": {"bar": "missed, with an error in a change of 2.7% among films, against a bar of 2% and 22% for predicting no change", "least_change_taken_as_resolved": "4%"}, "mean coordination number": {"bar": "missed, with an error in a change of 13% (15% among films), against a bar of 10% and 69% for predicting no change", "least_change_taken_as_resolved": "17%"}}}, "atoms_in_the_cell": {"Al": 10, "In": 10, "O": 62, "Sn": 16}, "density_g_per_cm3": 5.886, "youngs_modulus_gpa": 138.888, "mean_coordination": 5.5, "mean_bond_length_angstrom": 2.035, "formation_energy_ev_per_atom": -2.138, "bulk_modulus_gpa": 120.762, "shear_modulus_gpa": 53.079, "failures": [], "structure_from_the_learned_potential": {"cubic_cell_side_angstrom": 10.692, "positions_angstrom": {"Al": [[4.503, 10.278, 10.093], [6.805, 2.316, 10.186], [4.608, 7.895, 8.704], [10.083, 2.71, 2.365], [4.961, 8.915, 2.014], [4.709, 1.652, 1.591], [2.734, 9.038, 3.63], [7.116, 3.369, 2.361], [5.85, 3.31, 7.041], [1.211, 8.153, 6.415]], "In": [[9.939, 7.774, 8.768], [7.144, 8.007, 0.063], [10.001, 3.637, 8.719], [2.017, 8.097, 0.421], [8.549, 2.134, 5.296], [9.839, 5.514, 1.027], [8.855, 0.174, 9.799], [0.281, 0.382, 4.154], [3.465, 1.377, 5.087], [1.778, 6.047, 3.577]], "O": [[0.219, 10.366, 9.671], [8.085, 6.122, 10.618], [4.487, 7.696, 6.891], [2.077, 1.612, 9.201], [8.907, 6.837, 2.369], [9.465, 3.818, 6.354], [10.028, 8.063, 6.544], [10.627, 7.669, 10.68], [7.094, 9.386, 6.617], [2.583, 3.269, 4.655], [6.974, 2.021, 6.585], [2.889, 1.903, 1.272], [5.962, 6.954, 4.918], [7.916, 1.319, 0.593], [5.996, 6.913, 9.181], [9.106, 5.861, 8.138], [1.404, 1.543, 6.187], [4.872, 0.004, 5.825], [8.127, 3.568, 9.623], [3.053, 4.178, 10.095], [3.608, 5.824, 4.565], [3.116, 7.181, 9.518], [7.294, 9.556, 3.959], [1.071, 6.896, 7.718], [6.6, 5.006, 7.127], [5.172, 3.912, 5.498], [8.302, 8.933, 9.193], [0.861, 7.029, 2.074], [0.364, 2.262, 0.825], [10.162, 9.085, 3.89], [9.612, 0.92, 2.614], [6.208, 7.638, 2.029], [5.755, 3.432, 9.005], [4.758, 1.309, 10.327], [3.736, 4.923, 7.654], [6.322, 4.769, 3.119], [9.487, 0.273, 5.707], [0.54, 5.44, 5.186], [8.435, 9.428, 1.217], [3.232, 8.356, 2.044], [1.558, 9.668, 7.128], [5.564, 0.046, 1.919], [9.847, 1.601, 8.304], [8.742, 3.81, 1.937], [0.558, 4.837, 10.193], [4.496, 9.097, 3.795], [7.371, 2.02, 3.512], [4.847, 9.712, 8.475], [10.447, 2.575, 4.219], [5.212, 8.894, 0.167], [2.285, 0.023, 3.964], [1.913, 7.986, 4.801], [8.44, 6.942, 4.954], [5.98, 2.89, 1.096], [0.917, 9.811, 1.658], [3.117, 4.841, 2.182], [2.832, 9.976, 10.465], [0.493, 4.309, 2.327], [4.485, 2.004, 7.321], [1.118, 4.01, 7.687], [4.581, 2.196, 3.314], [6.984, 0.875, 9.042]], "Sn": [[9.547, 5.886, 6.184], [0.852, 0.611, 7.895], [1.895, 3.724, 1.012], [6.046, 0.364, 7.41], [0.897, 3.474, 5.707], [2.146, 5.513, 8.721], [8.732, 9.114, 5.326], [5.549, 8.853, 5.387], [7.159, 5.279, 9.042], [3.815, 2.659, 9.08], [10.091, 8.494, 1.966], [7.178, 6.585, 3.354], [4.808, 5.817, 6.209], [1.464, 0.604, 0.379], [7.646, 0.281, 2.372], [4.278, 4.126, 3.683]]}}, "structure_relaxed_by_dft": {"cubic_cell_side_angstrom": 10.673, "positions_angstrom": {"Al": [[4.496, 10.268, 10.075], [6.781, 2.318, 10.169], [4.602, 7.888, 8.693], [10.066, 2.708, 2.367], [4.943, 8.892, 2.002], [4.692, 1.65, 1.587], [2.734, 9.024, 3.63], [7.099, 3.361, 2.361], [5.85, 3.301, 7.016], [1.217, 8.131, 6.408]], "In": [[9.934, 7.772, 8.748], [7.136, 7.991, 0.061], [9.991, 3.621, 8.731], [2.014, 8.082, 0.411], [8.541, 2.119, 5.282], [9.831, 5.512, 1.039], [8.834, 0.175, 9.791], [0.29, 0.37, 4.131], [3.466, 1.386, 5.095], [1.78, 6.04, 3.572]], "O": [[0.216, 10.331, 9.649], [8.07, 6.102, 10.609], [4.474, 7.686, 6.883], [2.063, 1.611, 9.174], [8.883, 6.837, 2.358], [9.436, 3.805, 6.337], [10.017, 8.043, 6.535], [10.606, 7.659, 10.661], [7.089, 9.352, 6.609], [2.577, 3.275, 4.639], [6.971, 2.007, 6.573], [2.873, 1.897, 1.277], [5.953, 6.94, 4.905], [7.887, 1.324, 0.6], [5.988, 6.898, 9.156], [9.096, 5.851, 8.133], [1.415, 1.553, 6.189], [4.869, 0.0, 5.81], [8.109, 3.555, 9.61], [3.054, 4.169, 10.076], [3.603, 5.822, 4.559], [3.121, 7.159, 9.506], [7.284, 9.54, 3.957], [1.085, 6.885, 7.709], [6.603, 4.996, 7.11], [5.177, 3.907, 5.478], [8.287, 8.919, 9.168], [0.852, 7.01, 2.071], [0.351, 2.262, 0.816], [10.139, 9.065, 3.884], [9.581, 0.923, 2.618], [6.199, 7.63, 2.021], [5.745, 3.427, 8.982], [4.744, 1.319, 10.307], [3.714, 4.895, 7.621], [6.301, 4.763, 3.102], [9.483, 0.264, 5.71], [0.532, 5.436, 5.176], [8.417, 9.416, 1.211], [3.216, 8.337, 2.042], [1.56, 9.648, 7.122], [5.541, 0.04, 1.902], [9.816, 1.598, 8.29], [8.725, 3.813, 1.953], [0.573, 4.838, 10.189], [4.492, 9.081, 3.783], [7.344, 2.013, 3.511], [4.84, 9.703, 8.456], [10.44, 2.563, 4.21], [5.191, 8.867, 0.151], [2.295, 0.029, 3.963], [1.911, 7.972, 4.794], [8.424, 6.915, 4.941], [5.961, 2.893, 1.095], [0.907, 9.819, 1.674], [3.124, 4.84, 2.162], [2.827, 9.966, 10.453], [0.5, 4.292, 2.337], [4.475, 2.001, 7.291], [1.106, 4.016, 7.674], [4.568, 2.187, 3.308], [6.964, 0.872, 9.032]], "Sn": [[9.518, 5.859, 6.175], [0.836, 0.607, 7.873], [1.894, 3.719, 1.009], [6.049, 0.355, 7.389], [0.896, 3.474, 5.695], [2.146, 5.501, 8.708], [8.722, 9.089, 5.325], [5.542, 8.837, 5.375], [7.155, 5.27, 9.024], [3.805, 2.659, 9.043], [10.072, 8.484, 1.96], [7.162, 6.57, 3.342], [4.807, 5.808, 6.198], [1.449, 0.606, 0.371], [7.622, 0.275, 2.371], [4.268, 4.122, 3.672]]}}, "run_times": ["melt and quench on the learned potential PET-MAD-S 1.6 (with VASP's single points, to correct its pressure), 6 runs (98 to 101 atoms): 2,081 to 4,568 s each on 16 vCPUs (AMD EPYC, Intel Xeon).", "r²SCAN+rVV10 relaxation in VASP, 6 runs (98 to 101 atoms): 547 to 863 s each on 16 vCPUs (AMD EPYC, Intel Xeon).", "r²SCAN response to a field in VASP, 4 runs (98 to 101 atoms): 1,108 to 3,718 s each on 16 vCPUs (AMD EPYC, Intel Xeon).", "r²SCAN+rVV10 force constants in VASP, 4 runs (98 to 101 atoms): 633 to 1,534 s each on 16 vCPUs (AMD EPYC, Intel Xeon).", "r²SCAN+rVV10 elastic constants in VASP, 6 runs (98 to 101 atoms): 956 to 1,806 s each on 16 vCPUs (AMD EPYC, Intel Xeon).", "HSE06 levels in VASP, 4 runs (98 to 101 atoms): 192 to 335 s each on 16 vCPUs (AMD EPYC, Intel Xeon).", "r²SCAN optical spectrum in VASP, 4 runs (98 to 101 atoms): 1,110 to 2,195 s each on 16 vCPUs (AMD EPYC, Intel Xeon)."]}